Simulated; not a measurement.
{"formula": "ZnTe", "space_group": "F-43m", "property": "point defect", "of": {"defect": "S on Te's site"}, "method": {"name": "HSE06 supercell at one k-point, with the atoms relaxed from where r²SCAN+rVV10 left them after a search in PBEsol, and corrected for its size, with r²SCAN+rVV10's changes of energy in a larger supercell of 128 atoms", "program": "VASP 6.6.1, with our DFT code for the band gap and the permittivities, and pydefect 0.10.1 for the correction", "known_error": "This sort of defect wasn't checked systematically, but donors' levels deeper than 0.1 eV were 0.3 eV from measured ones on average, and anion vacancies' 0.5 eV; those tests had no larger supercell and no relaxation in the hybrid. This method failed a later check on impurities of many sorts, though it would have passed without the cases in Ge. It missed 11 of 52 measured levels, and we allowed at most a fifth. With each missed one put at a band edge, it was off by 17% of the gap on average, and a guess of mid-gap by 24%. That leaves out 54 more, which it hadn't settled or hadn't been run for. Of the 33 in hosts other than Ge it missed 2, and was off by 9%, against that guess's 24%."}, "notes": ["Charges from +2 to −2 were calculated, in a supercell of 54 atoms whose images lie 12.9 Å apart. There, at one mean-value k-point, away from Γ, VASP relaxed 17 defect structures with PBEsol, and then, with r²SCAN+rVV10, the best at each charge that the defect held. A relaxation stops, often at its first step in the second functional, once it is predicted to gain under 4 meV more in the first or 8 meV in the second, and that gain is counted. One that runs out of steps may have up to 50 meV left. The size correction (after Kumagai and Oba) uses a static permittivity of 10.3.", "An electron that might trap itself beside it wasn't sought. Only the nearest neighbours are listed, so longer bonds may be left out.", "The remaining notes are on the crystal's structure and ground state.", "The gap in r²SCAN+rVV10 is typically 20 to 30% too narrow, by our tests.", "With spin–orbit coupling a gap in r²SCAN+rVV10 is usually too narrow, so it needn't be nearer the real one than the gap without."], "values": {"host_band_gap_eV": 2.32, "stable_charges": [0], "transition_levels": []}, "structure": {"cell": {"a": 6.082}, "sites": [["Zn", "4a", 0, 0, 0], ["Te", "4c", 0.25, 0.25, 0.25]], "relaxed_in": "r²SCAN+rVV10", "starting_structure": "a measured one from the Crystallography Open Database"}, "ground_state": {"method": "r²SCAN+rVV10", "program": "our DFT code", "energy_above_hull_meV_per_atom": 0, "magnetic_order": "none"}, "notes_on_the_results": {"notes": ["VASP then relaxed the perfect cell and four of the defect's structures in HSE06, on the same lattice but without dispersion forces. The perfect cell's atoms hardly moved. The valence-band top is the perfect cell's highest level, moved by r²SCAN's step from its k-point to the true top, and the gap of 2.3 eV is HSE06's by our DFT code. These values leave out spin–orbit coupling, which narrows the ground state's gap by 0.28 eV.", "With r²SCAN+rVV10, VASP also relaxed the states that are stable or nearly so in a larger supercell, of 128 atoms whose images lie 17.2 Å apart, and corrected them likewise. That changed their energies by −0.05 eV at 0. HSE06 wasn't run in that cell, and its energies at those charges are given the same changes.", "The defect is neutral at every Fermi level, with no level found in the gap. No positive state was found to be stable in the gap. No negative state was found to be stable in the gap.", "Counting from the valence-band top, the study from r²SCAN+rVV10's energies, in the same gap, has no level in the gap.", "At a charge of 0, it has 4 Zn at 2.40 to 2.43 Å, where Te had 4 Zn at 2.63 Å.", "The defect's own relaxation in HSE06 gained 0.02 eV at +2, 0.00 eV at 0, 0.00 eV at −1 and 0.00 eV at −2.", "The functionals r²SCAN+rVV10, HSE06 and DD-RSH-CAM agree that this defect stays neutral, with no donor or acceptor level. These results aren't independent: each hybrid starts from r²SCAN+rVV10's structures and spins and tries no other charge, and r²SCAN+rVV10 takes HSE06's band edges."]}, "run_times": {"this_property": ["Our DFT code, r²SCAN single point, 2 runs (2 atoms): 4 s (6×6×6 k-mesh) and 5 s (9×9×9 k-mesh) on 4 vCPUs (AMD EPYC).", "Our DFT code, r²SCAN single point with band energies, 3 runs (2 atoms): from 3 s (6×6×6 k-mesh, bands at 9 k-points) to 4 s (6×6×6 k-mesh, bands at 45 k-points) on 4 vCPUs (AMD EPYC), summing to 10 s.", "Our DFT code, HSE06 single point with band energies (2 atoms, 6×6×6 k-mesh, bands at 3 k-points): 14 s on 16 vCPUs (AMD EPYC).", "Our DFT code, r²SCAN DFPT Γ-point phonons, permittivity and Born charges with their ground state (2 atoms, 7×7×7 k-mesh, further k-points of its own for the field's response): 13 s on 4 vCPUs (AMD EPYC).", "pydefect, finite-size charge corrections, 19 runs: 2 to 3 s each on 4 vCPUs, summing to 40 s.", "Its runs, timed or not, include those on the perfect crystal, and the semilocal search for the defect's structures."]}}